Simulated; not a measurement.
{"formula": "Sc3Ir2Ga9", "space_group": "Immm", "property": "optical response and colour of a metal", "method": {"name": "r²SCAN", "program": "dft", "known_error": "In our tests on 21 metals, its reflectance near 633 nm missed the measured one by 4 percentage points in the median, but by 19 to 28 in copper, TiN and AuAl₂, and in an earlier test by 38 in VN."}, "notes": ["The spectrum is that of independent particles, without local fields or spin–orbit coupling. The free electrons' damping isn't calculated, but taken as 0.1 eV. The transitions between bands are smeared by 0.1 eV, and their lifetimes, which would smooth peaks and dips, are left out.", "A reflectance is a flat surface's at normal incidence, and the colour is that of its mirror reflection in daylight. They and ε are means over polarisations. The film is free-standing and has that mean ε, and the sunlight is AM1.5G. The sphere is far smaller than the wavelength, and a value for a range is a mean over photon energy.", "The lowest plasmon is taken as the first energy at which ε₁ rises through zero with an ε₂ under 2, or under 5 if that zero is sharp. The strongest peak of energy loss can lie far higher. Over 8 eV ε₁ often grazes zero, so the plasmon can be many eV wide, and another zero could have counted. Its energy hasn't been tested against measurement."], "structure": {"cell": {"a": 4.145, "b": 9.336, "c": 11.878}, "sites": [["Sc", "2a", 0, 0, 0], ["Sc", "4i", 0, 0, 0.2944], ["Ir", "4h", 0, 0.1684, 0.5], ["Ga", "2d", 0.5, 0, 0.5], ["Ga", "8l", 0, 0.2846, 0.1382], ["Ga", "8l", 0, 0.3676, 0.3496]], "relaxed_in": "r²SCAN", "starting_structure": "a calculated one from the Alexandria database"}, "values": {"unscreened_plasma_energy_of_free_electrons_eV": 2.99, "least_unscreened_plasma_energy_over_polarisations_eV": 2.75, "polarisation_of_plasmon_and_onset": "along a", "lowest_plasmon_eV": 15.45, "interband_onset_eV": null, "reflectance_percent": {"450 nm": 53, "550 nm": 57, "633 nm": 54, "650 nm": 54}, "permittivity_at_633_nm": {"ε1": 9.6, "ε2": 26}, "interband_ε2": {"0.5 eV": 31, "0.75 eV": 27, "1 eV": 28, "1.25 eV": 30, "1.5 eV": 33, "2 eV": 27, "3 eV": 17, "5 eV": 12}, "colour_CIELAB": {"L*": 80, "a*": -2, "b*": 3, "C*": 4}, "sunlight_absorbed_by_an_opaque_piece_percent": 45, "daylight_through_a_10_nm_film_percent": 16, "width_of_hyperbolic_range_eV": 0.0, "absorption_of_a_small_sphere_in_water_um2_per_um3": {"400 to 700 nm": 11, "700 to 1350 nm": 3.6}, "mean_interband_ε2_from_800_to_2500_nm": 29}, "ground_state": {"method": "r²SCAN", "program": "dft", "energy_above_hull_meV_per_atom": 51, "magnetic_order": "none"}, "notes_on_the_results": {"notes": ["The free electrons' plasma energy is 2.99 eV (3.3 along a, 2.7 along b and 2.9 along c). The plasmon is given for light polarised along a, where the crystal conducts best. That polarisation's ε₁ first rises through zero at 0.65 eV, but with an ε₂ of 47 that is too damped to count as a plasmon. The lowest zero that is sharp, or has little loss, is the plasmon at 15.45 eV.", "Up to 8 eV, the mean ε₂ of the transitions between bands has a local peak of 33 at 1.5 eV. For light polarised along a, the ε₂ of the transitions between bands is already over 1 at 0.3 eV, the lowest energy that is looked at, so no onset is given. A clear window, in which it stays under 1 just above the plasmon, is looked for only where the plasmon lies under 5 eV.", "At 633 nm, depending on the polarisation, it reflects 56% along a, 53% along b and 53% along c, a contrast of 3 points.", "The absorption of a small sphere of it in water has no strong, clear peak between 0.5 and 5 eV, but rises to 43 μm² per μm³ by 5 eV. The sphere's plasmon needs ε₁ near −3.5 and a small ε₂.", "From 2.22 eV to 4.31 eV, ε₁ is negative for one polarisation and positive for another, and that is the widest of several such stretches. But to count as hyperbolic it has to be larger in size than ε₂ in both, and no such range is 0.05 eV wide. Within that stretch it comes nearest at 3.00 eV, where ε is −0.95 + 19i along a, −2.5 + 17i along b and 2.2 + 14i along c."]}, "run_times": {"this_property": ["r²SCAN single point with independent-particle optics (14 atoms, 288 k-points, 144-point k-mesh for the optics, 188 bands, k·p interpolation between the k-points): 3.3 min on 4 vCPUs (Intel Xeon)."]}}